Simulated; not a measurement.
{"formula": "FeCoIr2", "space_group": "P4/mmm", "property": "Mössbauer parameters", "of": {"nucleus": "193Ir"}, "method": {"name": "r²SCAN", "program": "dft", "known_error": "These runs use the DFT code's usual PAW data, as the ground state did."}, "notes": ["The hyperfine field rests on the calculated magnetic order, leaves out its orbital and dipolar parts, which can be as large, and isn't given as a value. It has hardly been tested at this nucleus, and may be several times off.", "Spin–orbit coupling is left out, which can move the gradients at and beside Ir. In our tests it moved some heavy elements' by next to nothing, and Bi's in Bi₂Se₃ by over half.", "The gradients are those of the magnetic state, whose order, uneven filling of the orbitals or slight distortion can give a site a gradient or an asymmetry that the structure's symmetry forbids.", "The remaining notes are on the crystal's structure and ground state.", "r²SCAN puts the magnetic metals Cr, Fe and Co too low in energy beside many of their compounds, so one that has been made can seem unstable, most of all where that element is among its competing phases.", "r²SCAN can give a metal moments that are too large, or that the real one lacks, and can choose the wrong order."], "caution": "The crystal's structure or ground state is in some doubt; see the notes after the results.", "values": {"sites": {"Ir": {"isomer_shift_mm_per_s": 0.51, "quadrupole_splitting_mm_per_s": 1.68, "Vzz_1e21_V_per_m2": 10.7, "asymmetry": 0.3, "Vzz_axis": "along c", "contact_hyperfine_field_T": null}}}, "structure": {"cell": {"a": 3.859, "c": 3.503}, "sites": [["Fe", "1a", 0, 0, 0], ["Co", "1c", 0.5, 0.5, 0], ["Ir", "2e", 0, 0.5, 0.5]], "relaxed_in": "r²SCAN", "starting_structure": "a calculated one from the Alexandria database"}, "ground_state": {"method": "r²SCAN", "program": "dft", "energy_above_hull_meV_per_atom": 64, "magnetic_order": "antiferromagnetic"}, "notes_on_the_results": {"notes": ["The parameters are for atoms at rest. Velocities are for the γ ray of 73 keV. The splitting has the sign of eQVzz, for the ground level's tabulated quadrupole moment Q of +751 mb (Stone, IAEA, INDC(NDS)-0833, 2021).", "At Ir the calculation gives a contact hyperfine field of zero.", "By Löwdin's projections in the DFT code, Ir's d orbitals hold 8.08 electrons, and dxy + dx²−y² − (dxz + dyz)/2 − dz² is −0.10, with z along the axis of Vzz. These counts move charge from anions to cations, so they compare only between sites with like neighbours, and to about 0.03 electron. A positive imbalance makes Vzz more positive, but uneven p orbitals, which aren't counted, often outweigh it.", "The isomer shift is against Ir metal, from the density at the nucleus by a straight line that is fitted to the measured shifts of 7 sites. So few sites make the known error itself unsure, and five of them are complex ions, which we calculated in salts of our own choice.", "The remaining notes are on the crystal's structure and ground state.", "In its magnetic order, a distortion strains the crystal by up to 0.4%, which is averaged out in the structure that is given."]}, "run_times": {"this_property": ["r²SCAN single point with electric field gradients (8 atoms, 3,740 k-points, spin-polarised): 81 s on 16 vCPUs (Intel Xeon).", "r²SCAN single point with electric field gradients on a coarser k-mesh as a check (8 atoms, 1,764 k-points, spin-polarised): 64 s on 16 vCPUs (Intel Xeon).", "r²SCAN single point (8 atoms, 1,944 k-points, spin-polarised): 93 s on 16 vCPUs (Intel Xeon).", "Together these used 63 vCPU-minutes."]}}